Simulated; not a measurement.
{"material": "amorphous SiO₂/largely crystalline HfO₂ with an oxide layer of 75% Yb and 25% Mg", "family": "dipole layers between amorphous silica and largely crystalline hafnia", "design": {"dopant": "Mg", "codopant": "Yb", "share": 75}, "added_cations_1e14_per_cm2": {"Mg": 1.81, "Yb": 5.44}, "method": "Learned potentials made this structure. NEP89 quenched the two films, and PET-MAD relaxed them, and then, with every mass set to 25 u, melted the middle of the stack at 5000 K, held it at 3200 K for 4.5 ps, cooled it to 1400 K in 9 ps and then to 100 K, and relaxed it. r²SCAN in VASP at 420 eV (PAW, Γ point, dipole correction) then relaxed it for up to 12 steps, towards 0.12 eV/Å. Atoms tagged 0 stayed where the potentials put them, and those tagged 2 moved as one body. A threshold shift is the vacuum step of a blank, which is the same stack with a layer of HfO₂, less this stack's. The learned potential is poor for open 4f shells, so it melted Lu in place of Yb, and only the DFT relaxation tells the two apart. There Yb is trivalent, with its 4f electrons held in the core, so their levels are left out of the gap. Our DFT code has no PAW file of Eu, Gd or Yb with 4f in the core, so VASP calculated these cells. The undoped ones are our DFT code's.", "check_against_measurements": "This method missed its check: for six elements, differences between mean shifts were 0.32 V off, where 0.25 was allowed and predicting no change gives 0.44. That supports a large change's direction, and not its size. The other quantities are unchecked. No measured shift was compared for Yb.", "limits": "There is no silicon channel, gate metal or fixed charge, and the layer was put at the interface by hand. The potentials have no explicit long-range electrostatics. PET-MAD's energies favour large dipoles more than r²SCAN's do, so it probably exaggerates differences between layers. The slab's free faces can set its gap. The melt's height is fixed by an assumed volume for each oxide, which the added thickness mostly repeats.", "note": "This is one small glass. Its step scatters from glass to glass by 0.6 to 1.2 V, depending on the layer, so only the mean of many is a prediction. A state's shares are of its weight inside VASP's PAW spheres, and another division would give other shares.", "zero_of_the_shifts": "The blank only adds HfO₂ to HfO₂, which should shift nothing, yet its vacuum step lies 0.26 ± 0.05 V from that of the stack with no layer, for an unknown cause. So the zero of these shifts is unsure by about that much, and those from the blank were mostly more negative than the measured ones.", "threshold_shift_of_all_cells_V": {"mean": -0.277, "standard_error": 0.067, "cells": 126, "mean_from_the_stack_with_no_layer": -0.003}, "r2SCAN": {"vacuum_step_hafnia_less_silica_eV": -2.208, "slab_gap_eV": 3.457, "highest_filled_state_shares": {"O": 0.97, "Si": 0.01, "Hf": 0.0, "Yb": 0.01, "Mg": 0.01}, "lowest_empty_state_shares": {"O": 0.14, "Si": 0.0, "Hf": 0.86, "Yb": 0.0, "Mg": 0.0}, "threshold_shift_V": 0.819, "largest_force_left_eV_per_angstrom": 0.251, "dopants": {"Mg": {"effective_coordination_number": 3.32, "oxygen_bond_angstrom": 1.938, "share_of_its_oxygens_on_Si": 0.86, "share_of_its_oxygens_on_Hf": 0.14}, "Yb": {"effective_coordination_number": 5.01, "oxygen_bond_angstrom": 2.177, "share_of_its_oxygens_on_Si": 0.56, "share_of_its_oxygens_on_Hf": 0.48}}, "Si_O_Si_bridges": 40, "oxygens_on_one_Si": 16, "O_O_bonds": 0}, "structure_from_the_learned_potentials": {"cell_angstrom": [10.5, 10.5, 29.0], "elements": "O O O Si O O Si Si O O O O O O Si O O Si Si O O O Si O O Si Si Si Si O O O Si Si O O O O O O O O O Si O Si O O O O O O Si Si Si O Si O Si O Si O O Si O Si Si O O O O O O O Hf O O O Hf O O O Hf O O O O Hf Hf Hf O Hf Hf Hf O Hf Hf O Hf O Hf Hf O O O Hf Hf O O O O O Hf O O O Hf O O O Hf Hf O Hf O Hf Hf O O O O O O O O O Hf O O O O O O O Yb Mg Yb Yb O O O Mg O Yb O Yb O Yb O O O O O", "tags": "0010101110110011100001100000111101010111100011001100110001111111000011002121222112111212221121211121112122122111121222122221211111122211222212121111111111111111111", "positions_angstrom": [[1.993, 1.491, 8.958], [4.124, 2.274, 7.561], [1.878, 10.261, 11.803], [9.264, 4.665, 6.037], [8.897, 8.913, 10.074], [5.684, 2.677, 5.53], [4.731, 10.085, 9.617], [9.997, 4.562, 14.955], [8.619, 3.433, 9.941], [8.797, 4.752, 7.592], [9.016, 6.621, 11.583], [0.915, 5.74, 9.681], [2.145, 7.383, 8.021], [10.11, 0.345, 8.714], [5.641, 5.305, 10.059], [9.928, 9.07, 12.579], [4.257, 5.854, 9.606], [0.971, 0.713, 7.951], [4.201, 2.12, 5.955], [4.209, 0.537, 5.593], [8.827, 8.846, 6.046], [8.985, 5.516, 14.159], [8.695, 10.308, 9.307], [0.707, 1.694, 6.668], [6.186, 9.282, 6.026], [2.077, 8.446, 6.789], [9.853, 7.606, 6.356], [4.667, 9.713, 6.414], [5.382, 5.783, 14.737], [4.206, 2.29, 12.501], [6.271, 6.524, 11.081], [6.716, 4.938, 8.918], [0.854, 7.152, 8.986], [8.318, 2.204, 13.991], [7.365, 2.613, 7.66], [5.048, 8.428, 12.547], [4.688, 10.034, 8.003], [5.964, 9.156, 10.185], [2.631, 7.72, 12.153], [0.985, 8.313, 10.154], [3.976, 6.848, 14.42], [10.065, 7.369, 7.983], [2.804, 2.816, 5.382], [7.881, 3.848, 8.578], [3.438, 9.264, 10.08], [8.804, 2.256, 11.04], [1.689, 9.894, 7.393], [1.978, 3.761, 7.659], [6.95, 2.383, 14.772], [7.533, 8.606, 12.234], [3.549, 8.567, 6.113], [7.71, 10.076, 8.05], [4.567, 2.557, 10.986], [3.692, 8.128, 13.341], [2.926, 2.761, 8.528], [8.186, 3.61, 5.364], [1.425, 3.113, 6.274], [4.861, 1.151, 10.166], [9.042, 8.197, 11.526], [8.122, 0.924, 10.365], [6.163, 8.17, 11.453], [10.29, 1.913, 11.471], [5.63, 3.842, 10.892], [2.199, 8.91, 11.056], [9.304, 6.249, 5.62], [7.235, 2.443, 6.038], [7.643, 9.903, 6.439], [7.726, 0.898, 5.748], [8.061, 2.86, 12.426], [6.178, 5.469, 16.198], [0.268, 4.088, 5.703], [0.856, 7.983, 5.805], [8.134, 4.764, 23.584], [9.297, 8.289, 20.1], [1.589, 3.012, 23.208], [1.54, 8.381, 18.956], [8.131, 1.265, 23.579], [0.118, 10.013, 21.822], [9.504, 8.262, 22.109], [3.994, 1.282, 19.913], [1.377, 5.918, 17.628], [0.116, 3.014, 21.821], [5.368, 8.024, 18.194], [1.52, 1.047, 19.528], [1.321, 4.797, 19.839], [2.841, 10.02, 21.625], [6.332, 3.369, 18.344], [1.59, 10.013, 23.21], [1.59, 6.511, 23.204], [6.841, 6.512, 23.212], [1.114, 0.011, 16.86], [2.564, 3.065, 19.494], [4.256, 8.264, 22.106], [2.787, 9.897, 19.541], [2.884, 8.264, 23.576], [8.185, 9.967, 19.544], [8.063, 6.746, 19.525], [6.806, 8.505, 19.522], [6.837, 3.012, 23.208], [4.3, 1.304, 15.955], [7.86, 2.764, 19.452], [10.379, 4.612, 18.241], [0.441, 1.263, 23.636], [4.114, 9.798, 17.944], [2.884, 4.762, 23.574], [9.504, 1.263, 22.109], [0.089, 1.24, 18.168], [5.693, 8.266, 23.636], [5.366, 3.011, 21.818], [3.83, 6.611, 17.729], [9.325, 1.229, 20.009], [9.408, 10.018, 17.962], [2.41, 6.08, 15.889], [2.843, 6.514, 21.62], [3.918, 4.854, 19.833], [5.368, 6.514, 21.822], [4.251, 1.262, 22.108], [0.443, 4.765, 23.634], [8.837, 0.676, 13.891], [8.092, 10.013, 21.625], [6.839, 10.013, 23.208], [9.502, 4.763, 22.109], [8.134, 8.263, 23.582], [5.005, 4.794, 17.775], [0.443, 8.26, 23.635], [2.511, 6.478, 19.418], [0.127, 8.499, 17.11], [3.777, 3.151, 17.937], [1.065, 4.996, 14.9], [1.13, 3.031, 17.962], [8.926, 4.776, 19.784], [8.091, 6.513, 21.626], [0.118, 6.512, 21.814], [5.692, 4.762, 23.633], [9.264, 6.936, 17.923], [9.478, 4.866, 16.461], [4.255, 4.762, 22.104], [5.69, 1.262, 23.635], [2.837, 3.008, 21.621], [2.883, 1.264, 23.584], [6.895, 0.966, 19.099], [8.088, 3.016, 21.624], [3.938, 8.163, 20.002], [5.37, 10.014, 21.816], [7.565, 5.406, 12.647], [8.512, 9.26, 14.017], [4.901, 2.743, 14.438], [5.089, 1.466, 17.98], [4.015, 4.745, 15.714], [3.267, 9.419, 14.14], [9.176, 2.769, 18.006], [2.604, 5.214, 10.116], [1.801, 8.007, 16.036], [3.052, 10.083, 16.035], [5.568, 4.638, 13.602], [0.322, 0.483, 12.804], [6.3, 6.163, 18.735], [7.985, 6.716, 15.956], [9.365, 8.384, 15.569], [9.693, 2.999, 14.525], [6.482, 8.256, 16.686], [3.341, 3.304, 10.014], [6.65, 6.76, 14.161]]}, "structure_after_r2SCAN": {"cell_angstrom": [10.5, 10.5, 29.0], "elements": "O O O Si O O Si Si O O O O O O Si O O Si Si O O O Si O O Si Si Si Si O O O Si Si O O O O O O O O O Si O Si O O O O O O Si Si Si O Si O Si O Si O O Si O Si Si O O O O O O O Hf O O O Hf O O O Hf O O O O Hf Hf Hf O Hf Hf Hf O Hf Hf O Hf O Hf Hf O O O Hf Hf O O O O O Hf O O O Hf O O O Hf Hf O Hf O Hf Hf O O O O O O O O O Hf O O O O O O O Yb Mg Yb Yb O O O Mg O Yb O Yb O Yb O O O O O", "tags": "0010101110110011100001100000111101010111100011001100110001111111000011002121222112111212221121211121112122122111121222122221211111122211222212121111111111111111111", "positions_angstrom": [[1.993, 1.491, 8.958], [4.124, 2.274, 7.561], [1.831, 10.242, 11.823], [9.264, 4.665, 6.037], [8.886, 8.893, 10.077], [5.684, 2.677, 5.53], [4.723, 10.081, 9.61], [9.931, 4.476, 14.892], [8.597, 3.422, 9.954], [8.797, 4.752, 7.592], [8.943, 6.566, 11.557], [0.895, 5.75, 9.705], [2.145, 7.383, 8.021], [10.11, 0.345, 8.714], [5.612, 5.282, 10.019], [9.89, 8.992, 12.589], [4.221, 5.82, 9.577], [0.971, 0.713, 7.951], [4.201, 2.12, 5.955], [4.209, 0.537, 5.593], [8.827, 8.846, 6.046], [8.89, 5.413, 14.114], [8.701, 10.288, 9.302], [0.707, 1.694, 6.668], [6.186, 9.282, 6.026], [2.077, 8.446, 6.789], [9.853, 7.606, 6.356], [4.667, 9.713, 6.414], [5.31, 5.718, 14.666], [4.188, 2.273, 12.483], [6.236, 6.489, 11.05], [6.706, 4.929, 8.899], [0.854, 7.152, 8.986], [8.255, 2.134, 13.964], [7.365, 2.613, 7.66], [5.011, 8.337, 12.535], [4.688, 10.034, 8.003], [5.932, 9.13, 10.185], [2.589, 7.67, 12.082], [0.959, 8.339, 10.122], [3.898, 6.741, 14.366], [10.065, 7.369, 7.983], [2.804, 2.816, 5.382], [7.881, 3.848, 8.578], [3.411, 9.3, 10.085], [8.784, 2.224, 11.034], [1.689, 9.894, 7.393], [1.978, 3.761, 7.659], [6.905, 2.35, 14.772], [7.493, 8.562, 12.217], [3.549, 8.567, 6.113], [7.71, 10.076, 8.05], [4.562, 2.544, 10.969], [3.638, 8.032, 13.288], [2.926, 2.761, 8.528], [8.186, 3.61, 5.364], [1.425, 3.113, 6.274], [4.872, 1.143, 10.16], [9.005, 8.145, 11.512], [8.11, 0.896, 10.361], [6.128, 8.124, 11.432], [10.259, 1.884, 11.512], [5.631, 3.826, 10.871], [2.165, 8.916, 11.033], [9.304, 6.249, 5.62], [7.235, 2.443, 6.038], [7.643, 9.903, 6.439], [7.726, 0.898, 5.748], [7.997, 2.795, 12.411], [6.05, 5.38, 16.144], [0.268, 4.088, 5.703], [0.856, 7.983, 5.805], [7.946, 4.65, 23.497], [9.122, 8.177, 20.028], [1.402, 2.897, 23.121], [1.396, 8.274, 18.88], [7.943, 1.151, 23.493], [-0.07, 9.898, 21.736], [9.316, 8.148, 22.023], [3.831, 1.16, 19.85], [1.252, 5.804, 17.573], [-0.072, 2.9, 21.734], [5.228, 7.91, 18.117], [1.373, 0.908, 19.416], [1.165, 4.693, 19.775], [2.653, 9.905, 21.538], [6.184, 3.272, 18.296], [1.402, 9.898, 23.124], [1.402, 6.397, 23.117], [6.653, 6.398, 23.125], [0.945, -0.076, 16.748], [2.408, 2.953, 19.418], [4.068, 8.15, 22.02], [2.639, 9.778, 19.473], [2.696, 8.15, 23.49], [8.035, 9.858, 19.47], [7.897, 6.635, 19.446], [6.659, 8.404, 19.433], [6.649, 2.897, 23.122], [4.195, 1.195, 15.912], [7.718, 2.653, 19.364], [10.239, 4.507, 18.194], [0.253, 1.149, 23.55], [3.972, 9.691, 17.886], [2.696, 4.647, 23.488], [9.316, 1.148, 22.022], [-0.062, 1.133, 18.081], [5.505, 8.152, 23.55], [5.178, 2.897, 21.732], [3.689, 6.496, 17.664], [9.172, 1.118, 19.931], [9.292, 9.895, 17.919], [2.322, 6.002, 15.855], [2.655, 6.4, 21.534], [3.75, 4.752, 19.77], [5.181, 6.4, 21.735], [4.064, 1.147, 22.022], [0.255, 4.651, 23.547], [8.743, 0.594, 13.871], [7.904, 9.898, 21.539], [6.651, 9.898, 23.122], [9.314, 4.649, 22.022], [7.946, 8.148, 23.495], [4.876, 4.686, 17.707], [0.255, 8.146, 23.548], [2.365, 6.36, 19.345], [-0.005, 8.398, 17.057], [3.634, 3.048, 17.897], [0.99, 4.939, 14.836], [0.979, 2.924, 17.919], [8.767, 4.666, 19.719], [7.903, 6.398, 21.539], [-0.069, 6.398, 21.728], [5.504, 4.648, 23.547], [9.121, 6.812, 17.872], [9.408, 4.765, 16.401], [4.067, 4.648, 22.018], [5.502, 1.148, 23.548], [2.649, 2.894, 21.535], [2.695, 1.15, 23.498], [6.773, 0.857, 18.991], [7.9, 2.902, 21.538], [3.774, 8.048, 19.932], [5.182, 9.899, 21.729], [7.503, 5.312, 12.572], [8.427, 9.177, 13.977], [4.846, 2.673, 14.432], [4.946, 1.36, 17.933], [3.875, 4.618, 15.689], [3.201, 9.306, 14.108], [9.035, 2.666, 17.937], [2.577, 5.196, 10.145], [1.698, 7.922, 16.008], [2.918, 9.993, 15.971], [5.479, 4.549, 13.562], [0.257, 0.417, 12.822], [6.135, 6.06, 18.683], [7.888, 6.578, 15.903], [9.242, 8.265, 15.535], [9.654, 2.903, 14.484], [6.353, 8.118, 16.633], [3.338, 3.294, 10.02], [6.588, 6.669, 14.108]]}, "run_times": ["melt and quench of 2 cells with the learned potential PET-MAD, 64 runs (163 atoms): 2,110 to 5,695 s each on 4 vCPUs (AMD EPYC, Intel Xeon).", "r²SCAN relaxation in VASP, 128 runs (163 atoms): 940 to 15,876 s each on 16 vCPUs (AMD EPYC, Intel Xeon).", "HSE06 single point in VASP, 4 runs (163 atoms): 1,570 to 2,206 s each on 16 vCPUs (AMD EPYC)."]}